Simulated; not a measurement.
{"property": "how strain changes a hop's barrier", "host": "bcc Nb", "formula": "Nb", "defect": "In on a site of Nb paired with a vacancy of Nb", "symbol": "In_Nb–v_Nb", "method": "Plane-wave PAW DFT, in a supercell of 128 sites with 4×4×4 k-points, Methfessel–Paxton smearing of 0.2 eV and the defect's own symmetry, at 0 K and without vibrations, dispersion or spin–orbit coupling. The starts are the lowest form and the highest saddle of the lowest path for long-range travel that a search with elastic bands had found in r²SCAN, without strain and with an older build. That path keeps the vacancy within 4.7 Å of the guest. PBEsol relaxed the atoms to 0.005 eV/Å without strain, and to 0.01 at each strain of the series. The saddle, to twice those forces, came from a minimum-mode search on 2×2×2 k-points that tested its curvature and order once but not its ends, and was mostly followed by relaxations across that mode and our own Newton steps along it. r²SCAN and RPBE each moved the atoms again, without strain. Each method has its own lattice and elastic constants, and its cutoff's middle is 390 eV in PBEsol, 450 eV in r²SCAN and 390 eV in RPBE. Each relaxed cell was searched for lower electronic states of that symmetry. A strained one starts from the unstrained structure and magnetic order, so another form may come lower under strain. Dipoles come from the stress less the perfect supercell's, averaged over the defect's own symmetry.", "known_error": "This kind missed its check against measurements. The main methods missed five measured migration volumes, all small and four of them in metals, by 93% of their mean size on average, and one in its sign. PBEsol came within 15% on average of ten activation volumes of diffusion in Cu, Ag, Au and Al, but those are mostly the vacancy's formation. Five interstitials' anisotropies at rest in bcc metals came within 4% on average, though four were measured only as one range. No compound or saddle's anisotropy was checked. The k-mesh suits the barrier and the migration volume, in which its error mostly cancels, but is coarse for each state's own relaxation volume and dipole. ", "definitions": "Strain and stress are positive in tension. The conventional cell's a lies along x and its b in the plane of x and y, and tensors are listed as xx, yy, zz, yz, xz and xy. The elastic dipole is minus the formation energy's slope in the strain, with the atoms' chemical potentials fixed. The relaxation volume is that energy's slope in the pressure, where 1 Å³ is 6.24 meV/GPa. It's the crystal's change of volume at a fixed number of sites. An atom's listed neighbours are only its nearest, and may leave out bonds that are over about a tenth longer. So these volumes and the series leave out the new site that a vacancy's atom may take elsewhere, which its formation volume and enthalpy would include. The barrier is the saddle's energy over the lowest form's, which needn't lie beside it, and leaves out the defect's formation. The migration dipole is the saddle's less the mean over the lowest form's orientations, and a positive migration volume means that pressure raises the barrier. Under biaxial strain the crystal is a film on the named plane with a free face, and under uniaxial stress a bar along the named direction with free sides, both by linear elasticity. Planes or directions that are alike in PBEsol are listed apart where another method tells them apart. They may be alike only by chance. Otherwise that method's state has less symmetry, or a slight distortion was averaged away in PBEsol, and then which of them is singled out is arbitrary. Slopes are for the printed orientation under each equivalent plane or direction. The series takes at each sign the one that lowers the energy most, as if the defect could turn, and does so for the form and the saddle separately, so it gives the easiest copy of this hop, which needn't be enough for long-range travel. The barrier's slopes hold only while a strain splits the lowest form's orientations by less than kT.", "notes": ["PBEsol's C44 for niobium is about half the measured one.", "Another saddle on the path lay within 0.15 eV of this one, and could become the highest under strain.", "Another form lay within 0.15 eV of the lowest, and could fall below it under strain."], "host_crystal": {"space_group": "Im-3m", "a_b_c_Å": {"PBEsol": [3.271, 3.271, 3.271], "r²SCAN": [3.303, 3.303, 3.303], "RPBE": [3.329, 3.329, 3.329]}, "volume_per_atom_Å3": {"PBEsol": 17.51, "r²SCAN": 18.02, "RPBE": 18.45}, "bulk_modulus_GPa": {"PBEsol": 182, "r²SCAN": 175, "RPBE": 163}, "elastic_constants_in_PBEsol_GPa": {"C11": 265, "C12": 141, "C44": 15}}, "lowest_form": {"structure_in_PBEsol": {"point_group_within_0.04_Å": "3m", "in_words": "One In has 10 Nb at 2.91 to 3.12 Å, and lies 0.20 Å from a site of Nb, which in the perfect crystal has 8 neighbours at a mean 2.83 Å. A site of Nb, which in the perfect crystal has 8 neighbours at a mean 2.83 Å, is empty, with 1 Nb at 2.55 Å, 1 In at 2.63 Å and 6 Nb at 2.75 to 2.81 Å from its middle.", "nearest_atoms_Å": ["In -0.76 -0.76 0.76", "Nb 2.23 2.23 -2.23", "Nb 2.36 -0.82 0.82", "Nb -0.82 2.36 0.82", "Nb -0.82 -0.82 -2.36", "Nb 2.35 -0.93 -2.35", "Nb 2.35 2.35 0.93", "Nb -0.93 2.35 -2.35", "Nb -2.62 0.82 -0.82", "Nb 0.82 0.82 2.62", "Nb 0.82 -2.62 -0.82", "Nb -2.50 -2.50 -0.84", "Nb 0.84 -2.50 2.50", "Nb -2.50 0.84 2.50", "Nb -2.49 -2.49 2.49"]}, "Bader_charges_and_volumes_in_PBEsol": "In -0.56 e and 21.6 Å³", "elastic_dipole_eV": {"PBEsol": [-5.7, -5.7, -5.7, 1.1, 1.1, -1.1], "r²SCAN": [-5.2, -5.2, -5.2, 1.3, 1.3, -1.3], "RPBE": [-4.2, -4.2, -4.2, 1.0, 1.0, -1.0]}, "relaxation_volume_Å3": {"PBEsol": -5.0, "r²SCAN": -4.8, "RPBE": -4.1}}, "saddle": {"structure_in_PBEsol": {"point_group_within_0.04_Å": "m", "in_words": "One In has 10 Nb at 2.86 to 3.16 Å, and lies 0.21 Å from a site of Nb, which in the perfect crystal has 8 neighbours at a mean 2.83 Å. One Nb lies between the sites, with 6 Nb at 2.76 to 2.84 Å. A site of Nb, which in the perfect crystal has 8 neighbours at a mean 2.83 Å, is empty, with 1 Nb at 2.58 Å, 1 In at 2.68 Å and 5 Nb at 2.77 to 2.94 Å from its middle. A site of Nb, which in the perfect crystal has 8 neighbours at a mean 2.83 Å, is empty, with 7 Nb at 2.58 to 2.90 Å from its middle.", "nearest_atoms_Å": ["In -1.74 -1.74 0.61", "Nb 0.60 0.60 -0.16", "Nb 2.86 2.86 2.11", "Nb -1.75 -1.75 -2.50", "Nb 2.91 2.91 -1.06", "Nb 1.37 1.37 -2.69", "Nb 1.42 -1.87 -2.56", "Nb -1.87 1.42 -2.56", "Nb 3.08 -0.34 -1.01", "Nb -0.34 3.08 -1.01", "Nb 2.95 -0.31 2.20", "Nb -0.31 2.95 2.20", "Nb 1.41 -1.97 0.67", "Nb -1.97 1.41 0.67", "Nb -0.19 -0.19 2.45", "Nb -3.57 -0.14 -0.99", "Nb -0.14 -3.57 -0.99", "Nb -3.47 -3.47 -1.03", "Nb -3.56 -0.20 2.35", "Nb -0.20 -3.56 2.35"]}, "Bader_charges_and_volumes_in_PBEsol": "In -0.55 e and 21.0 Å³; Nb +0.10 e and 20.3 Å³", "elastic_dipole_eV": {"PBEsol": [-6.2, -6.2, -4.4, -1.6, -1.6, -2.5], "r²SCAN": [-6.3, -6.3, -3.2, -2.0, -2.0, -2.3], "RPBE": [-4.5, -4.5, -3.2, -1.6, -1.6, -2.5]}, "relaxation_volume_Å3": {"PBEsol": -4.9, "r²SCAN": -4.8, "RPBE": -4.0}}, "hop": {"largest_moves_between_its_ends": "Nb by (-1.5, -1.4, -1.6) Å", "barrier_eV": {"PBEsol": 0.7, "r²SCAN": 0.65, "RPBE": 0.66}, "migration_dipole_eV": {"PBEsol": [-0.5, -0.5, 1.3, -1.6, -1.6, -2.5], "r²SCAN": [-1.1, -1.1, 2.0, -2.0, -2.0, -2.3], "RPBE": [-0.3, -0.3, 1.0, -1.6, -1.6, -2.5]}, "migration_volume_Å3": {"PBEsol": 0.1, "r²SCAN": 0.0, "RPBE": 0.1}, "slopes_of_the_barrier": {"meV_per_%_of_biaxial_strain": {"(1 1 0)": {"PBEsol": -78, "r²SCAN": -84, "RPBE": -74}, "(1 -1 0)": {"PBEsol": 47, "r²SCAN": 32, "RPBE": 50}, "(1 0 -1), (0 1 -1)": {"PBEsol": 47, "r²SCAN": 64, "RPBE": 44}, "(1 0 1), (0 1 1)": {"PBEsol": -33, "r²SCAN": -38, "RPBE": -34}}, "meV_per_%_of_strain_under_uniaxial_stress": {"[1 0 0], [0 1 0]": {"PBEsol": 8, "r²SCAN": 14, "RPBE": 6}, "[0 0 1]": {"PBEsol": -16, "r²SCAN": -28, "RPBE": -13}}}, "classical_rates_with_an_assumed_prefactor_of_1e13_per_s": {"at_400_°C": {"log10_of_hops_per_s": {"PBEsol": 7.8, "r²SCAN": 8.1, "RPBE": 8.0}, "factor_at_1_GPa_of_pressure": {"PBEsol": 0.99, "r²SCAN": 1.0, "RPBE": 0.99}, "range_of_the_methods_in_decades": 0.3}}}, "agreement_of_the_methods": "Each of the defect's volumes and slopes has 3 methods. Of the 8 that aren't close to zero, they agree on every sign, and their range is a median 25% of the largest size.", "series_in_PBEsol": {"hydrostatic_pressure": {"volume_change_%": [-1.5, 0.0, 1.5], "pressure_GPa": [2.82, 0.0, -2.65], "lowest_form": {"mean_distance_from_In_to_its_10_nearest_Nb_Å": [2.97, 2.991, 3.013], "mean_distance_from_an_empty_site_of_Nb_to_its_neighbours_Å": [2.711, 2.733, 2.757]}, "saddle": {"mean_distance_from_In_to_its_10_nearest_Nb_Å": [2.978, 2.998, 3.017], "mean_distance_from_an_empty_site_of_Nb_to_its_neighbours_less_any_that_has_left_its_site_Å": [2.776, 2.795, 2.812]}, "barrier_eV": [0.698, 0.697, 0.697]}, "biaxial_strain_on_(1 1 0)_unless_another_is_named": {"strain_%": [-2.0, -1.0, 0.0, 1.0, 2.0], "stress_GPa": [-2.98, -1.47, 0.0, 1.09, 1.8], "volume_change_per_unit_strain": 0.49, "lowest_form": {"plane": ["(1 -1 0)", "(1 -1 0)", null, "(1 1 0)", "(1 1 0)"], "mean_distance_from_In_to_its_10_nearest_Nb_Å": [2.978, 2.985, 2.991, 2.999, 3.003], "mean_distance_from_an_empty_site_of_Nb_to_its_neighbours_Å": [2.717, 2.725, 2.733, 2.739, 2.745]}, "saddle": {"plane": ["(1 -1 0)", "(1 -1 0)", null, "(1 1 0)", "(1 1 0)"], "mean_distance_from_In_to_its_10_nearest_Nb_Å": [2.985, 2.991, 2.998, 3.006, 3.014], "mean_distance_from_an_empty_site_of_Nb_to_its_neighbours_less_any_that_has_left_its_site_Å": [2.785, 2.79, 2.795, 2.8, 2.804]}, "barrier_eV": [0.641, 0.674, 0.697, 0.647, 0.626]}, "uniaxial_stress_along_[1 0 0]_unless_another_is_named": {"strain_%": [-1.0, 0.0, 1.0], "stress_GPa": [-1.64, 0.0, 1.69], "volume_change_per_unit_strain": 0.3, "lowest_form": {"mean_distance_from_In_to_its_10_nearest_Nb_Å": [2.986, 2.991, 2.995], "mean_distance_from_an_empty_site_of_Nb_to_its_neighbours_Å": [2.728, 2.733, 2.738]}, "saddle": {"direction": ["[1 0 0]", null, "[0 0 1]"], "mean_distance_from_In_to_its_10_nearest_Nb_Å": [2.994, 2.998, 3.003], "mean_distance_from_an_empty_site_of_Nb_to_its_neighbours_less_any_that_has_left_its_site_Å": [2.79, 2.795, 2.798]}, "barrier_eV": [0.683, 0.697, 0.673]}}, "run_times": ["PBEsol relaxation and search for lower states of the perfect supercell, in the DFT code (128 atoms): 72 s on 32 vCPUs (AMD EPYC).", "PBEsol relaxation and search for lower states, in the DFT code (127 atoms): 3,418 s on 32 vCPUs (Intel Xeon).", "PBEsol relaxations and searches for lower states under strain of the perfect supercell, in the DFT code, 5 runs (128 atoms): 153 to 750 s each on 32 vCPUs (AMD EPYC, Intel Xeon).", "PBEsol relaxations and searches for lower states under strain, in the DFT code, 3 runs (127 atoms): 992 to 2,740 s each on 32 vCPUs (AMD EPYC, Intel Xeon).", "PBEsol saddle search, in the DFT code (127 atoms): 815 s on 32 vCPUs (AMD EPYC).", "PBEsol saddle search and search for lower states, in the DFT code (127 atoms): 1,005 s on 32 vCPUs (Intel Xeon).", "PBEsol saddle searches and searches for lower states under strain, in the DFT code, 3 runs (127 atoms): 1,050 to 12,291 s each on 32 vCPUs (AMD EPYC, Intel Xeon).", "PBEsol saddle searches and searches for lower states under strain, in the DFT code, in which at least one calculation stopped for want of memory (127 atoms): 500 s on 32 vCPUs (Intel Xeon).", "r²SCAN relaxation and search for lower states of the perfect supercell, in the DFT code (128 atoms): 108 s on 32 vCPUs (Intel Xeon).", "r²SCAN relaxation and search for lower states, in the DFT code (127 atoms): 827 s on 32 vCPUs (AMD EPYC).", "r²SCAN saddle search and search for lower states, in the DFT code (127 atoms): 1,346 s on 32 vCPUs (Intel Xeon).", "RPBE relaxation and search for lower states of the perfect supercell, in the DFT code (128 atoms): 79 s on 32 vCPUs (AMD EPYC).", "RPBE relaxation and search for lower states, in the DFT code (127 atoms): 820 s on 32 vCPUs (Intel Xeon).", "RPBE saddle search and search for lower states, in the DFT code (127 atoms): 1,598 s on 32 vCPUs (Intel Xeon)."]}